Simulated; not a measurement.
{"formula": "Ba2LaAg5S6", "space_group": "C2/m", "property": "orbital make-up of the electronic states", "method": {"name": "r²SCAN, with Löwdin's projections of the states", "program": "our DFT code", "known_error": "In our tests on 61 crystals, our DFT code and VASP agreed within 0.05 eV on a centre and 1 point on a share nine times in ten, but another choice of orbitals often changes a share by 10 to 60% of itself, and typically moves a centre by 0.1 eV, or by 0.3 for an early metal's d and 0.7 for a metal's p."}, "notes": ["Our DFT code projects the states on free atoms' orbitals, made orthogonal by Löwdin's method, and our own script averages over energy, so counts and shares are approximate.", "A shell's centre is the mean energy of the middle 80% of its filled states, over all its element's atoms, and its marks are the means around their 10% and 90% points. Its count includes its share of the bonds, so a formally empty shell has one too.", "Energies are from the valence-band top, and states are counted down to −12 eV, or −17 for Ba 5p, La 5d and S 3p. A shell may have gaps between its marks, so its centre is a mean and needn't be a level. Weight in a distant band can pull a mark far out, and the centre too.", "The shares of the highest filled and the lowest empty state are means over any states that are degenerate with them. Those within 0.3 eV can differ, since a flatter band nearby can outweigh that state.", "The rest of the states lies in shells that aren't named, such as most elements' outer s, or in no orbital, as between the atoms. Most metals' empty p shells aren't projected on, so their neighbours' counts and shares take in part of that weight.", "The empty d shell of Ba is projected on for the shares, and not for the counts.", "The d shells of Ba and La are wide enough to take in part of the neighbours' states, so their weight in the filled states can be too high.", "The f shell of La is empty in the free atom, so its count is mixed in from other states, and its weight in the filled states depends much on the projection.", "These states are calculated without spin–orbit coupling, which would split Ba 5p.", "The remaining notes are on the crystal's structure and ground state.", "r²SCAN puts Cu's and Ag's filled d levels too high, so such a compound's gap is typically 0.6 to 1.1 eV too narrow, and can close."], "structure": {"cell": {"a": 14.029, "b": 4.266, "c": 11.261, "beta": 94.73}, "sites": [["Ag", "2a", 0, 0, 0], ["Ag", "4i", 0.0196, 0, 0.2533], ["Ag", "4i", 0.3562, 0, 0.0358], ["Ba", "4i", 0.2509, 0, 0.709], ["La", "2d", 0, 0.5, 0.5], ["S", "4i", 0.1322, 0, 0.4477], ["S", "4i", 0.1581, 0, 0.0996], ["S", "4i", 0.4141, 0, 0.2574]], "relaxed_in": "r²SCAN", "starting_structure": "a measured one from the Crystallography Open Database"}, "values": {"filled_shells": {"Ag 4d": {"electrons_per_atom": 9.8, "centre_eV": -3.53, "lower_mark_eV": -4.7, "upper_mark_eV": -1.7}, "Ba 5p": {"electrons_per_atom": 6.0, "centre_eV": -12.71, "lower_mark_eV": -13.4, "upper_mark_eV": -11.7}, "La 5d": {"electrons_per_atom": 1.9, "centre_eV": null, "lower_mark_eV": null, "upper_mark_eV": -1.4}, "La 4f": {"electrons_per_atom": 0.2, "centre_eV": -1.57, "lower_mark_eV": -4.4, "upper_mark_eV": -0.6}, "S 3p": {"electrons_per_atom": 5.1, "centre_eV": -2.5, "lower_mark_eV": -4.7, "upper_mark_eV": -0.7}}, "shares_within_0.3_eV_of_the_valence_band_top_percent": {"S 3p": 63, "Ag 4d": 30, "Ba 5d": 2, "La 5d": 1, "La 4f": 1, "the rest": 3}, "shares_within_0.3_eV_of_the_conduction_band_bottom_percent": {"La 5d": 47, "Ba 5d": 31, "S 3p": 7, "Ag 4d": 2, "La 4f": 2, "the rest": 11}, "shares_of_the_highest_filled_state_percent": {"S 3p": 66, "Ag 4d": 29, "Ba 5d": 2, "La 4f": 1, "the rest": 2}, "shares_of_the_lowest_empty_state_percent": {"La 5d": 48, "Ba 5d": 32, "S 3p": 5, "Ag 4d": 1, "the rest": 13}}, "ground_state": {"method": "r²SCAN", "program": "our DFT code", "energy_above_hull_meV_per_atom": 0, "magnetic_order": "none"}, "notes_on_the_results": {"notes": ["Part of La 5d lies far down, among the s bands, which pull its lower mark down to −12.1 eV, and can pull its centre too, which comes out at −3.69 eV, so neither is given as a value.", "The highest energy at which Ba 5p holds most of the states is −12.52 eV, with no empty range between that and the next filled states."]}, "run_times": {"this_property": ["Our DFT code, r²SCAN single point with density of states, 2 runs (14 atoms, 108 k-points, 980-point k-mesh for the density of states): 42 to 56 s each on 16 vCPUs (AMD EPYC).", "Of these, the runs added for the analysis of the shells used 15 vCPU-minutes.", "Of these, the runs added for the analysis of the band edges used 11 vCPU-minutes."]}}